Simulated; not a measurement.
{"formula": "BPN3H9", "space_group": "P2_1/c", "property": "orbital make-up of the electronic states", "method": {"name": "r²SCAN+rVV10, with Löwdin's projections of the states", "program": "our DFT code", "known_error": "In our tests on 61 crystals, our DFT code and VASP agreed within 0.05 eV on a centre and 1 point on a share nine times in ten, but another choice of orbitals often changes a share by 10 to 60% of itself, and typically moves a centre by 0.1 eV, or by 0.3 for an early metal's d and 0.7 for a metal's p."}, "notes": ["Our DFT code projects the states on free atoms' orbitals, made orthogonal by Löwdin's method, and our own script averages over energy, so counts and shares are approximate.", "A shell's centre is the mean energy of the middle 80% of its filled states, over all its element's atoms, and its marks are the means around their 10% and 90% points. Its count includes its share of the bonds, so a formally empty shell has one too.", "What a shell has below the lowest energy that is counted, as in the 2s bands of N, O and F, is left out, so its count can be short.", "Energies are from the valence-band top, and states are counted down to −12 eV. A shell may have gaps between its marks, so its centre is a mean and needn't be a level. Weight in a distant band can pull a mark far out, and the centre too.", "The shares of the highest filled and the lowest empty state are means over any states that are degenerate with them. Those within 0.3 eV can differ, since a flatter band nearby can outweigh that state.", "The remaining notes are on the crystal's structure and ground state.", "In a crystal of molecules, the gap in r²SCAN+rVV10 was typically 35 to 45% narrower than by G₀W₀ in our tests."], "caution": "Some of these results are doubtful; see the notes after them.", "values": {"filled_shells": {"B 2p": {"electrons_per_atom": 2.9, "centre_eV": -1.82, "lower_mark_eV": -3.6, "upper_mark_eV": -0.6}, "P 3p": {"electrons_per_atom": 1.9, "centre_eV": -5.21, "lower_mark_eV": -7.9, "upper_mark_eV": -1.7}, "N 2p": {"electrons_per_atom": 4.4, "centre_eV": -4.28, "lower_mark_eV": -8.2, "upper_mark_eV": -0.5}, "H 1s": {"electrons_per_atom": 0.6, "centre_eV": -4.74, "lower_mark_eV": -8.3, "upper_mark_eV": -1.5}}, "shares_within_0.3_eV_of_the_valence_band_top_percent": {"N 2p": 70, "B 2p": 16, "H 1s": 5, "P 3p": 3, "the rest": 6}, "shares_within_0.3_eV_of_the_conduction_band_bottom_percent": {"H 1s": 45, "P 3p": 5, "N 2p": 3, "B 2p": 2, "the rest": 45}, "shares_of_the_highest_filled_state_percent": {"N 2p": 67, "B 2p": 18, "H 1s": 4, "P 3p": 4, "the rest": 6}, "shares_of_the_lowest_empty_state_percent": {"H 1s": 48, "N 2p": 1, "P 3p": 1, "B 2p": 1, "the rest": 49}}, "structure": {"cell": {"a": 9.066, "b": 9.203, "c": 5.987, "beta": 100.39}, "sites": [["B", "4e", 0.2297, 0.0369, 0.0546], ["P", "4e", 0.2453, 0.5489, 0.8456], ["N", "4e", 0.0891, 0.6395, 0.8572], ["N", "4e", 0.2971, 0.083, 0.5333], ["N", "4e", 0.3717, 0.6737, 0.9492], ["H", "4e", -0.0076, 0.5956, 0.7724], ["H", "4e", 0.0785, 0.6908, 1.0037], ["H", "4e", 0.1425, 0.1376, 0.0565], ["H", "4e", 0.18, 0.5524, 0.412], ["H", "4e", 0.2522, 0.1828, 0.4936], ["H", "4e", 0.3015, 0.0593, 0.7004], ["H", "4e", 0.3547, 0.0792, 0.0397], ["H", "4e", 0.359, 0.7325, 0.3584], ["H", "4e", 0.4802, 0.6388, 0.9645]], "relaxed_in": "r²SCAN+rVV10", "starting_structure": "a measured one from the Crystallography Open Database"}, "ground_state": {"method": "r²SCAN+rVV10", "program": "our DFT code", "energy_above_hull_meV_per_atom": 88, "magnetic_order": "none"}, "notes_on_the_results": {"notes": ["The rest of the states lies in shells that aren't named, such as most elements' outer s, or in no orbital, as between the atoms. At the conduction-band bottom it is so large that the named shells are a poor description.", "The remaining notes are on the crystal's structure and ground state.", "Its volume ends 10% smaller than in the measured structure from which it began. The calculation leaves out thermal and zero-point expansion."]}, "run_times": {"this_property": ["Our DFT code, r²SCAN+rVV10 single point with density of states (56 atoms, 45 k-points, 420-point k-mesh for the density of states): 47 s on 16 vCPUs (AMD EPYC)."]}}